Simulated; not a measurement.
{"formula": "SrSc2Se4", "space_group": "Cmcm", "property": "refractive index and optical absorption", "method": {"name": "r²SCAN+rVV10 by independent particles, moved to HSE06's gap, without excitons, local fields, phonons or spin–orbit coupling", "program": "dft", "known_error": "In our tests on 54 crystals with direct gaps over 1.2 eV, it missed the refractive index measured below the gap by 3% on average, while Abbe numbers were about a quarter too high, and absorption near the edge was often only half the measured."}, "notes": ["The onsets share the error of HSE06's gap. In our tests on 150 semiconductors to which it gave 1 to 4 eV, HSE06 missed the measured gap by 0.3 eV on average, and was up to about 1 eV too narrow in ionic ones.", "Coordinates of k are in the reciprocal axes of the conventional cell."], "caution": "Some of these results are doubtful; see the notes after them.", "values": {"refractive_index_at_long_wavelengths": 2.71, "electronic_permittivity": 7.32, "refractive_index_at_589_nm": 3.07, "refractive_index_at_589_nm_by_polarisation": {"along a": 3.11, "along b": 3.05, "along c": 3.06}, "birefringence_at_long_wavelengths": 0.055, "birefringence_at_589_nm": 0.064, "abbe_number": null, "onset_of_direct_absorption_at_1_per_μm_eV": 2.01, "onset_above_band_gap_eV": 0.65, "onset_of_direct_absorption_at_10_per_μm_eV": 2.95, "direct_absorption_at_589_nm_per_μm": 2.4, "efficiency_of_an_ideal_solar_cell_0.5_μm_thick_by_direct_absorption_percent": 13.7}, "structure": {"cell": {"a": 3.958, "b": 12.882, "c": 13.45}, "sites": [["Sr", "4c", 0, 0.1108, 0.25], ["Sc", "8f", 0, 0.3652, 0.067], ["Se", "4a", 0, 0, 0], ["Se", "4c", 0, 0.4346, 0.25], ["Se", "8f", 0, 0.2689, 0.6115]], "relaxed_in": "r²SCAN+rVV10", "starting_structure": "a calculated one from the Alexandria database"}, "ground_state": {"method": "r²SCAN+rVV10", "program": "dft", "energy_above_hull_meV_per_atom": 29, "magnetic_order": "none"}, "notes_on_the_results": {"notes": ["Every transition is moved up by 0.54 eV, which makes the least direct gap 1.85 eV, as in HSE06. The band gap in HSE06 is 1.35 eV, and without phonons nothing is absorbed between the two.", "The transition across r²SCAN+rVV10's least direct gap, at a point near k = (0, 0.67, 0), is forbidden or nearly so: its Kane energy 2|p|²/m is under 0.01 eV. The first transition at that point whose mean Kane energy is 1 eV or more lies 1.15 eV higher.", "Some polarisation reaches 1 per μm at 1.99 eV, and at 2.51 eV all of them do, a spread of 0.52 eV. By axis, it is first reached at 1.99 eV along a, 2.00 eV along b and 2.51 eV along c.", "Up to 9 eV, the mean ε₂, smoothed by 0.1 eV, has peaks of 11 at 3.6 eV and 7.4 at 6.8 eV.", "Light of 589 nm lies above the direct gap, so the index there is the real part of a complex one, which we haven't tested and which can change fast with the wavelength. The mean index rises by 0.2225 from 656 to 486 nm, for an Abbe number of 9.3, which doesn't count, since the crystal absorbs at or near those wavelengths.", "Sunlight (AM1.5G) offers 34.7 mA/cm² above the band gap of 1.35 eV, of which a film 500 nm thick on a mirror, with no reflection at its front, absorbs 14.5 by direct transitions. With only the radiative loss of a perfect absorber with that gap, a film's efficiency would be 13.7%. With so indirect a gap a real film also absorbs with a phonon's help, as silicon does, and could be far more efficient.", "Spin–orbit coupling, which is left out, narrows the band gap by 0.09 eV, and may move the onsets by as much.", "The remaining notes are on the crystal's structure and ground state.", "The crystal lies 29 meV per atom above another structure of this formula, one built by analogy with a form of SrLu₂Se₄, in space group Pnma.", "At its size, the gap in r²SCAN+rVV10 is typically 20 to 40% too narrow, by our tests, and can be under half the real one."]}, "run_times": {"this_property": ["HSE06 single point with band energies (14 atoms, 54 k-points, bands at 3 k-points): 29 s on 16 vCPUs (AMD EPYC).", "r²SCAN+rVV10 single point with independent-particle optics (14 atoms, 96 k-points, 189 bands, k·p interpolation between the k-points): 1.9 min on 4 vCPUs (AMD EPYC).", "r²SCAN+rVV10 single point with independent-particle optics (14 atoms, 96 k-points, 1 k-point for the optics, 52 empty bands): 48 s on 4 vCPUs (AMD EPYC).", "Together these used 19 vCPU-minutes."]}}